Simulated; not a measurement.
{"material": "Au₃In on AlGaSb₂(001)", "family": "metallic compounds on III–V and II–VI semiconductors", "design": {"semiconductor": "AlGaSb2", "face": "(001)", "contact": "Au3In"}, "name": "Au₃In on AlGaSb₂(001)", "semiconductor": "AlGaSb2", "semiconductor_face": "(001)", "contact": "Au3In", "contact_structure": "relaxed from COD 1510500", "contact_space_group": "Pmmn", "spin": "none, so any magnetic order is left out", "terminating_element": null, "segregated_element": null, "method": "Periodic cells of alternating semiconductor and contact, each with two interfaces and its own orientation of the contact, which takes the strain. The learned potential PET-MAD chose each cell's endings and arrangement. Our DFT code then relaxed all but the semiconductor's middle in r²SCAN (PAW, 480 eV). A barrier joins r²SCAN's Fermi level to the bulk's HSE06 band edges through the electrostatic potential in that middle, with spin–orbit coupling in the valence edge. It and the interface energy are means of the cell's two interfaces. The interface energy is against the bulk semiconductor and the strained contact, whose strain energy is the learned potential's, at the chemical potentials given, and against the pure element for any added atoms. A relaxation has settled once its forces are under 0.12 eV/Å and the next step promises under 0.03 eV, or once they are under 0.35 eV/Å and two steps have gained under 0.03 eV.", "check_against_measurements": {"summary": "This method failed its comparison with measurements on such contacts. Against 47 published barriers of cleanly laid contacts on III–V crystals, nearly all pure metals and two on an antimony-covered face, it was 0.30 eV off (root mean square), and 0.19 eV too low on average. The difference between two contacts on one crystal was 0.22 eV off, which is worse than the 0.17 eV of predicting none, though the difference between two semiconductors under one metal did beat that. These compounds, the ordered alloys and interface energies are unchecked. So these values are this method's, and aren't known to be a real contact's.", "properties": {}}, "notes": ["every interface is clean and at 0 K; the search lets the outer 3 to 4 Å of each crystal mix, which for a reactive metal can take up most or all of the contact, as that may be only 11 Å thick", "the search is short and can miss the lowest arrangement, and the barriers have no image lowering or band bending", "the k-mesh is shifted to leave out the zone's centre, so states at a band's very edge aren't sampled; a negative barrier means that the Fermi level lies in the band, and its size is rough", "VASP supplied the band edges' small steps from the k-mesh to the true extrema, and the spin–orbit shift", "AlGaSb₂ is an ordered crystal, which stands for the alloy with equal parts", "a parent compound's calculated gap is 0.2 to 0.4 eV too narrow, so this crystal's is probably narrower than the real alloy's"], "caution": "Some of these results are doubtful; see the notes after them.", "electron_barrier_eV": 0.58, "hole_barrier_eV": 0.26, "hse06_band_gap_eV": 0.85, "interface_energy_J_per_m2": 0.24, "values_are": "means over the cells", "cells_without_a_result": 0, "barrier_standard_error_eV": 0.07, "barrier_standard_error_is": "from the 0.14 eV by which such a contact's cells usually scatter", "chemical_potentials_against_the_elements_eV": {"Al": -0.33, "Ga": -0.33, "Sb": -0.17, "Au": -0.1, "In": -0.29}, "cells": [{"contact_face": "(001)", "contact_strains_percent": [5.1, -5.0], "area_angstrom2": 114.0, "formula": "Al32Au60Ga24In20Sb48", "electron_barrier_eV": 0.59, "hole_barrier_eV": 0.26, "interface_energy_J_per_m2": 0.16, "k_mesh": [4, 2, 1], "largest_force_eV_per_angstrom": 0.063, "relaxation_settled": true, "thickest_mixed_layer_angstrom": 3.5, "contact_atoms": 80, "contact_atoms_over_3.6_angstrom_from_the_semiconductors": 32, "structure_from_the_learned_potential": {"lattice_angstrom": [[4.358, 8.716, 0.0], [-8.716, 8.716, 0.0], [-1.822, -2.28, 39.664]], "species": ["In", "In", "Au", "In", "In", "Au", "Au", "Al", "In", "Al", "In", "Au", "Au", "Au", "Au", "Au", "Au", "Al", "Au", "Al", "Au", "Au", "Al", "Au", "Au", "Au", "In", "Au", "Al", "In", "Al", "Sb", "Sb", "Sb", "Sb", "Sb", "Sb", "Ga", "Ga", "Ga", "Ga", "Ga", "Ga", "Sb", "Sb", "Sb", "Sb", "Sb", "Sb", "Al", "Al", "Al", "Al", "Al", "Al", "Sb", "Sb", "Sb", "Sb", "Sb", "Sb", "Ga", "Ga", "Ga", "Ga", "Ga", "Ga", "Sb", "Sb", "Sb", "Sb", "Sb", "Sb", "Al", "Al", "Al", "Al", "Al", "Al", "Sb", "Sb", "Sb", "Sb", "Sb", "Sb", "Ga", "Ga", "Ga", "Ga", "Ga", "Ga", "Sb", "Sb", "Sb", "Sb", "Sb", "Sb", "Al", "Al", "Al", "Al", "Al", "Al", "Sb", "Sb", "Sb", "Sb", "Sb", "Sb", "Ga", "Ga", "Ga", "Ga", "Ga", "Ga", "Sb", "Sb", "Sb", "Sb", "Sb", "Sb", "Au", "Al", "In", "Au", "Al", "Al", "Al", "Au", "Au", "Au", "Au", "Au", "Au", "Al", "Au", "In", "Au", "Au", "Au", "Au", "Au", "In", "Al", "Al", "Au", "In", "Au", "Au", "Au", "Au", "Au", "In", "In", "In", "In", "Au", "Au", "Au", "Au", "Au", "Au", "Au", "Au", "In", "In", "In", "In", "Au", "Au", "Au", "Au", "Au", "Au", "Au", "Au", "Au", "Au", "Au", "Au", "Au", "Au", "Au", "Au"], "cartesian_positions_angstrom": [[-3.326, 12.738, -16.421], [-5.638, 8.314, -16.015], [2.304, 4.834, -16.054], [1.911, 10.309, -15.762], [-0.376, 6.209, -15.717], [0.287, 0.525, -15.794], [-0.394, 11.848, -15.394], [1.326, 2.783, -14.753], [-3.803, 6.007, -14.447], [-2.31, 10.21, -14.914], [-5.245, 15.513, -14.46], [-2.638, 14.717, -14.337], [-4.725, 11.12, -14.669], [-1.041, 8.303, -13.862], [-1.042, 3.458, -13.969], [-3.927, 8.604, -13.562], [-6.724, 9.256, -13.37], [-0.46, 1.076, -13.176], [1.723, 8.476, -13.206], [0.061, 10.619, -13.104], [-6.099, 13.108, -13.024], [0.019, 5.823, -12.907], [-3.565, 12.574, -12.952], [-1.07, 12.986, -12.759], [-2.698, 4.886, -12.21], [-2.23, 10.533, -11.739], [-6.563, 6.998, -11.8], [2.149, 10.837, -11.586], [-6.548, 11.042, -11.588], [-2.111, 7.636, -11.429], [2.208, 6.482, -11.621], [-4.362, 6.482, -10.067], [-0.016, 2.214, -10.012], [-4.354, 10.83, -10.062], [-0.055, 10.819, -10.022], [0.098, 6.548, -9.918], [-4.381, 15.289, -10.011], [-4.355, 13.043, -8.531], [0.033, 0.034, -8.489], [-0.046, 13.016, -8.492], [-0.035, 4.341, -8.432], [-4.365, 8.675, -8.464], [0.076, 8.722, -8.391], [-2.208, 13.077, -6.933], [-6.529, 8.711, -6.912], [2.187, 4.356, -6.937], [2.254, 8.728, -6.892], [-2.223, 4.356, -6.926], [-2.165, 8.713, -6.927], [-2.179, 10.896, -5.38], [-6.537, 6.537, -5.38], [-6.537, 10.896, -5.38], [2.179, 6.537, -5.38], [-2.179, 2.179, -5.38], [-2.179, 6.537, -5.38], [0.0, 10.896, -3.836], [-4.358, 6.537, -3.836], [-4.358, 10.896, -3.836], [-4.358, 15.254, -3.836], [0.0, 2.179, -3.836], [0.0, 6.537, -3.836], [-4.358, 4.358, -2.304], [-4.358, 8.716, -2.304], [-4.358, 13.075, -2.304], [0.0, 0.0, -2.304], [0.0, 4.358, -2.304], [0.0, 8.716, -2.304], [-2.179, 13.075, -0.772], [-6.537, 8.716, -0.772], [2.179, 4.358, -0.772], [2.179, 8.716, -0.772], [-2.179, 4.358, -0.772], [-2.179, 8.716, -0.772], [-2.179, 10.896, 0.772], [-6.537, 6.537, 0.772], [-6.537, 10.896, 0.772], [2.179, 6.537, 0.772], [-2.179, 2.179, 0.772], [-2.179, 6.537, 0.772], [0.0, 10.896, 2.316], [-4.358, 6.537, 2.316], [-4.358, 10.896, 2.316], [-4.358, 15.254, 2.316], [0.0, 2.179, 2.316], [0.0, 6.537, 2.316], [-4.358, 4.358, 3.848], [-4.358, 8.716, 3.848], [-4.358, 13.075, 3.848], [0.0, 0.0, 3.848], [0.0, 4.358, 3.848], [0.0, 8.716, 3.848], [-2.179, 13.075, 5.38], [-6.537, 8.716, 5.38], [2.179, 4.358, 5.38], [2.179, 8.716, 5.38], [-2.179, 4.358, 5.38], [-2.179, 8.716, 5.38], [-2.206, 10.896, 6.939], [-6.522, 6.538, 6.909], [-6.515, 10.896, 6.935], [2.172, 6.54, 6.924], [-2.196, 2.172, 6.927], [-2.21, 6.538, 6.9], [-4.338, 15.246, 8.44], [-0.04, 6.586, 8.422], [-4.36, 6.52, 8.472], [0.002, 2.157, 8.449], [-0.022, 10.907, 8.476], [-4.358, 10.847, 8.53], [-0.02, 4.387, 9.896], [4.363, 8.692, 9.999], [-4.216, 13.083, 10.003], [-0.088, 8.74, 10.024], [-4.295, 4.355, 10.035], [-4.376, 8.636, 10.085], [2.172, 4.468, 11.38], [2.145, 8.694, 11.453], [-6.581, 8.562, 11.604], [-2.087, 13.016, 11.677], [-2.094, 4.418, 11.552], [-2.218, 8.757, 11.696], [-3.214, 10.905, 13.106], [2.226, 10.87, 12.964], [-6.07, 10.91, 13.128], [-0.366, 10.984, 13.264], [2.061, 6.557, 13.088], [-2.201, 15.168, 13.361], [-2.167, 6.544, 13.267], [-4.366, 13.201, 14.09], [0.769, 4.22, 14.0], [-4.574, 15.906, 14.335], [-0.086, 1.371, 14.342], [-4.314, 6.607, 14.638], [0.099, 6.883, 14.654], [-0.326, 9.317, 15.172], [-6.595, 8.224, 15.451], [-4.079, 9.454, 15.272], [-1.914, 11.226, 15.736], [1.575, 11.116, 15.439], [-2.032, 5.12, 15.491], [-2.305, 14.108, 15.857], [-6.612, 11.004, 16.0], [2.381, 8.533, 16.014], [-4.382, 4.36, 16.086], [-0.387, 3.284, 16.1], [-1.987, 7.794, 16.429], [-6.301, 13.915, 16.205], [-4.66, 7.793, 17.599], [-4.202, 12.297, 17.042], [-0.108, 5.542, 17.708], [-8.344, 8.691, 17.57], [-0.004, 10.992, 17.831], [-2.312, 4.033, 18.734], [-0.267, 8.269, 18.709], [-5.624, 10.394, 18.52], [-3.504, 14.704, 18.361], [0.302, 2.724, 18.446], [2.357, 7.05, 18.358], [-2.72, 9.88, 18.222], [-0.615, 13.843, 18.446], [-1.215, 6.157, 20.439], [1.001, 10.396, 20.399], [-4.488, 12.582, 20.048], [-6.621, 8.133, 19.852], [1.48, 4.905, 20.127], [3.541, 9.278, 20.028], [-1.608, 11.572, 20.202], [-3.747, 7.182, 20.134], [-6.952, 10.916, 20.976], [-4.804, 15.262, 20.924], [-1.314, 8.891, 21.501], [-3.666, 4.537, 21.346], [-0.956, 3.307, 21.185], [1.278, 7.571, 21.251], [-3.873, 9.896, 20.845], [-2.036, 14.184, 21.004], [0.138, 5.385, 22.944], [2.348, 9.791, 22.856], [-2.854, 12.067, 22.825], [-5.321, 7.691, 22.442], [-5.707, 13.11, 22.658], [-8.06, 8.631, 22.45], [-0.11, 11.16, 23.078], [-2.607, 6.669, 23.001]]}, "structure_relaxed_in_r2scan": {"lattice_angstrom": [[4.358, 8.716, 0.0], [-8.716, 8.716, 0.0], [-1.833, -2.256, 39.627]], "species": ["In", "In", "Au", "In", "In", "Au", "Au", "Al", "In", "Al", "In", "Au", "Au", "Au", "Au", "Au", "Au", "Al", "Au", "Al", "Au", "Au", "Al", "Au", "Au", "Au", "In", "Au", "Al", "In", "Al", "Sb", "Sb", "Sb", "Sb", "Sb", "Sb", "Ga", "Ga", "Ga", "Ga", "Ga", "Ga", "Sb", "Sb", "Sb", "Sb", "Sb", "Sb", "Al", "Al", "Al", "Al", "Al", "Al", "Sb", "Sb", "Sb", "Sb", "Sb", "Sb", "Ga", "Ga", "Ga", "Ga", "Ga", "Ga", "Sb", "Sb", "Sb", "Sb", "Sb", "Sb", "Al", "Al", "Al", "Al", "Al", "Al", "Sb", "Sb", "Sb", "Sb", "Sb", "Sb", "Ga", "Ga", "Ga", "Ga", "Ga", "Ga", "Sb", "Sb", "Sb", "Sb", "Sb", "Sb", "Al", "Al", "Al", "Al", "Al", "Al", "Sb", "Sb", "Sb", "Sb", "Sb", "Sb", "Ga", "Ga", "Ga", "Ga", "Ga", "Ga", "Sb", "Sb", "Sb", "Sb", "Sb", "Sb", "Au", "Al", "In", "Au", "Al", "Al", "Al", "Au", "Au", "Au", "Au", "Au", "Au", "Al", "Au", "In", "Au", "Au", "Au", "Au", "Au", "In", "Al", "Al", "Au", "In", "Au", "Au", "Au", "Au", "Au", "In", "In", "In", "In", "Au", "Au", "Au", "Au", "Au", "Au", "Au", "Au", "In", "In", "In", "In", "Au", "Au", "Au", "Au", "Au", "Au", "Au", "Au", "Au", "Au", "Au", "Au", "Au", "Au", "Au", "Au"], "cartesian_positions_angstrom": [[-3.26, 12.699, -16.415], [-5.617, 8.36, -16.001], [2.317, 4.814, -16.046], [1.895, 10.268, -15.733], [-0.341, 6.157, -15.762], [0.283, 0.484, -15.76], [-0.384, 11.855, -15.348], [1.325, 2.768, -14.755], [-3.722, 6.028, -14.421], [-2.295, 10.194, -14.957], [-5.285, 15.509, -14.455], [-2.694, 14.667, -14.331], [-4.707, 11.133, -14.672], [-1.065, 8.262, -13.897], [-1.021, 3.456, -13.988], [-3.926, 8.63, -13.562], [-6.724, 9.257, -13.35], [-0.469, 1.065, -13.188], [1.694, 8.471, -13.177], [-0.002, 10.6, -13.051], [-6.133, 13.081, -13.024], [0.01, 5.831, -12.935], [-3.594, 12.519, -12.862], [-1.073, 13.001, -12.78], [-2.693, 4.876, -12.184], [-2.222, 10.594, -11.649], [-6.541, 6.974, -11.799], [2.152, 10.845, -11.615], [-6.553, 11.04, -11.566], [-2.128, 7.66, -11.424], [2.198, 6.452, -11.614], [-4.363, 6.518, -10.036], [-0.021, 2.222, -10.02], [-4.389, 10.831, -10.033], [-0.008, 10.818, -10.009], [0.08, 6.556, -9.92], [-4.387, 15.283, -10.023], [-4.365, 13.046, -8.527], [0.03, 0.031, -8.495], [-0.036, 13.034, -8.497], [-0.04, 4.348, -8.432], [-4.365, 8.688, -8.437], [0.088, 8.717, -8.38], [-2.208, 13.076, -6.949], [-6.54, 8.715, -6.917], [2.181, 4.358, -6.943], [2.258, 8.728, -6.893], [-2.223, 4.356, -6.932], [-2.16, 8.715, -6.932], [-2.179, 10.896, -5.38], [-6.537, 6.537, -5.38], [-6.537, 10.896, -5.38], [2.179, 6.537, -5.38], [-2.179, 2.179, -5.38], [-2.179, 6.537, -5.38], [0.0, 10.896, -3.836], [-4.358, 6.537, -3.836], [-4.358, 10.896, -3.836], [-4.358, 15.254, -3.836], [0.0, 2.179, -3.836], [0.0, 6.537, -3.836], [-4.358, 4.358, -2.304], [-4.358, 8.716, -2.304], [-4.358, 13.075, -2.304], [0.0, 0.0, -2.304], [0.0, 4.358, -2.304], [0.0, 8.716, -2.304], [-2.179, 13.075, -0.772], [-6.537, 8.716, -0.772], [2.179, 4.358, -0.772], [2.179, 8.716, -0.772], [-2.179, 4.358, -0.772], [-2.179, 8.716, -0.772], [-2.179, 10.896, 0.772], [-6.537, 6.537, 0.772], [-6.537, 10.896, 0.772], [2.179, 6.537, 0.772], [-2.179, 2.179, 0.772], [-2.179, 6.537, 0.772], [0.0, 10.896, 2.316], [-4.358, 6.537, 2.316], [-4.358, 10.896, 2.316], [-4.358, 15.254, 2.316], [0.0, 2.179, 2.316], [0.0, 6.537, 2.316], [-4.358, 4.358, 3.848], [-4.358, 8.716, 3.848], [-4.358, 13.075, 3.848], [0.0, 0.0, 3.848], [0.0, 4.358, 3.848], [0.0, 8.716, 3.848], [-2.179, 13.075, 5.38], [-6.537, 8.716, 5.38], [2.179, 4.358, 5.38], [2.179, 8.716, 5.38], [-2.179, 4.358, 5.38], [-2.179, 8.716, 5.38], [-2.206, 10.894, 6.942], [-6.534, 6.534, 6.915], [-6.521, 10.894, 6.943], [2.169, 6.54, 6.921], [-2.19, 2.174, 6.932], [-2.209, 6.536, 6.909], [-4.352, 15.246, 8.448], [-0.035, 6.581, 8.426], [-4.373, 6.498, 8.472], [-0.001, 2.16, 8.465], [-0.02, 10.893, 8.477], [-4.363, 10.854, 8.541], [-0.041, 4.392, 9.91], [4.35, 8.689, 10.003], [-4.233, 13.088, 10.014], [-0.096, 8.73, 10.023], [-4.331, 4.329, 10.038], [-4.369, 8.623, 10.064], [2.153, 4.493, 11.411], [2.134, 8.676, 11.463], [-6.58, 8.578, 11.596], [-2.127, 13.059, 11.672], [-2.121, 4.41, 11.546], [-2.23, 8.71, 11.66], [-3.138, 10.881, 13.061], [2.236, 10.859, 12.967], [-6.039, 10.924, 13.125], [-0.332, 10.996, 13.333], [2.094, 6.563, 13.134], [-2.136, 15.193, 13.334], [-2.186, 6.521, 13.24], [-4.366, 13.114, 14.124], [0.732, 4.225, 14.016], [-4.511, 15.843, 14.364], [-0.08, 1.36, 14.36], [-4.298, 6.6, 14.625], [0.086, 6.935, 14.64], [-0.352, 9.374, 15.296], [-6.575, 8.256, 15.496], [-3.998, 9.37, 15.197], [-1.983, 11.285, 15.737], [1.614, 11.138, 15.45], [-1.994, 5.135, 15.504], [-2.294, 14.139, 15.824], [-6.593, 11.005, 15.995], [2.371, 8.51, 15.947], [-4.373, 4.361, 16.079], [-0.378, 3.272, 16.143], [-1.955, 7.747, 16.52], [-6.36, 13.903, 16.216], [-4.653, 7.816, 17.604], [-4.234, 12.36, 17.063], [-0.118, 5.557, 17.743], [-8.402, 8.7, 17.568], [-0.014, 10.97, 17.779], [-2.342, 4.02, 18.742], [-0.278, 8.305, 18.753], [-5.606, 10.386, 18.52], [-3.45, 14.731, 18.344], [0.336, 2.732, 18.474], [2.365, 7.051, 18.336], [-2.744, 9.922, 18.184], [-0.62, 13.861, 18.432], [-1.2, 6.152, 20.425], [0.991, 10.404, 20.351], [-4.479, 12.605, 20.022], [-6.648, 8.14, 19.826], [1.487, 4.892, 20.137], [3.531, 9.286, 20.043], [-1.589, 11.609, 20.164], [-3.71, 7.209, 20.114], [-6.894, 10.918, 20.985], [-4.8, 15.264, 20.906], [-1.31, 8.883, 21.515], [-3.674, 4.541, 21.32], [-0.956, 3.279, 21.143], [1.288, 7.55, 21.223], [-3.803, 9.936, 20.822], [-2.049, 14.208, 20.997], [0.167, 5.366, 22.895], [2.303, 9.781, 22.828], [-2.82, 12.132, 22.855], [-5.308, 7.716, 22.372], [-5.631, 13.106, 22.643], [-8.09, 8.671, 22.432], [-0.14, 11.143, 23.043], [-2.596, 6.635, 22.972]]}}, {"contact_face": "(010)", "contact_strains_percent": [3.0, -5.5], "area_angstrom2": 95.0, "formula": "Al25Au67Ga20In22Sb40", "electron_barrier_eV": 0.58, "hole_barrier_eV": 0.27, "interface_energy_J_per_m2": 0.28, "rough_electron_barriers_at_the_semiconductors_upper_and_lower_faces_from_the_field_in_its_middle_eV": [0.51, 0.64], "k_mesh": [4, 4, 1], "largest_force_eV_per_angstrom": 0.104, "relaxation_settled": true, "thickest_mixed_layer_angstrom": 3.6, "contact_atoms": 89, "contact_atoms_over_3.6_angstrom_from_the_semiconductors": 53, "structure_from_the_learned_potential": {"lattice_angstrom": [[4.358, 8.716, 0.0], [-8.716, 4.358, 0.0], [2.802, -4.986, 43.794]], "species": ["Au", "Au", "Au", "Au", "Au", "In", "Au", "Au", "Al", "Au", "Au", "In", "Au", "Al", "Au", "In", "Au", "In", "Au", "Au", "Al", "Au", "Au", "Al", "In", "Au", "Au", "Au", "Au", "Al", "Sb", "Sb", "Sb", "Sb", "Sb", "Ga", "Ga", "Ga", "Ga", "Ga", "Sb", "Sb", "Sb", "Sb", "Sb", "Al", "Al", "Al", "Al", "Al", "Sb", "Sb", "Sb", "Sb", "Sb", "Ga", "Ga", "Ga", "Ga", "Ga", "Sb", "Sb", "Sb", "Sb", "Sb", "Al", "Al", "Al", "Al", "Al", "Sb", "Sb", "Sb", "Sb", "Sb", "Ga", "Ga", "Ga", "Ga", "Ga", "Sb", "Sb", "Sb", "Sb", "Sb", "Al", "Al", "Al", "Al", "Al", "Sb", "Sb", "Sb", "Sb", "Sb", "Ga", "Ga", "Ga", "Ga", "Ga", "Sb", "Sb", "Sb", "Sb", "Sb", "Al", "Au", "Au", "Al", "Au", "Au", "Au", "Au", "Al", "Au", "Al", "Au", "In", "Al", "In", "Au", "In", "Au", "Au", "In", "In", "Au", "Au", "Au", "Au", "Au", "Au", "Au", "Au", "In", "In", "In", "In", "Au", "Au", "Au", "Au", "Au", "Au", "Au", "Au", "Au", "Au", "Au", "Au", "In", "In", "In", "In", "Au", "Au", "Au", "Au", "Au", "Au", "Au", "Au", "Au", "Au", "Au", "Au", "In", "In", "In", "In", "Au", "Au", "Au", "Au"], "cartesian_positions_angstrom": [[-4.769, 8.279, -16.803], [-6.83, 3.908, -16.683], [-0.135, 3.235, -16.624], [1.711, 7.508, -16.218], [-2.676, 1.607, -16.341], [-2.4, 9.825, -16.332], [-0.863, 6.067, -16.134], [-3.925, 5.764, -15.803], [-2.189, 3.898, -15.158], [1.831, 4.88, -15.171], [3.923, 8.861, -15.065], [-6.774, 6.263, -15.127], [-4.664, 3.101, -14.918], [-2.25, 6.984, -14.171], [-2.292, 9.484, -13.653], [0.668, 9.572, -13.596], [-0.431, 2.666, -13.649], [-4.859, 10.699, -13.896], [-4.769, 7.736, -13.719], [0.296, 6.856, -13.647], [-4.5, 5.116, -13.148], [-6.617, 3.534, -12.93], [-2.0, 4.817, -12.73], [-0.173, 0.262, -12.475], [1.414, 4.436, -12.331], [-6.541, 6.128, -11.762], [-2.24, 7.51, -11.55], [2.293, 7.092, -11.638], [-2.101, 1.604, -11.502], [-2.211, 10.191, -11.226], [-0.036, 6.683, -10.136], [-4.374, 6.595, -10.095], [-4.283, 2.17, -10.034], [-4.422, 10.916, -9.897], [0.088, 2.127, -9.963], [-0.034, 4.459, -8.568], [-4.301, 4.4, -8.552], [0.028, 8.768, -8.433], [-4.49, 8.684, -8.43], [-8.634, 4.363, -8.355], [-6.432, 4.357, -6.904], [2.08, 4.362, -6.904], [2.205, 8.715, -6.893], [-2.167, 4.36, -6.952], [-2.216, 8.715, -6.944], [-2.179, 10.896, -5.38], [-6.537, 6.537, -5.38], [2.179, 6.537, -5.38], [-2.179, 2.179, -5.38], [-2.179, 6.537, -5.38], [-4.358, 2.179, -3.836], [-4.358, 6.537, -3.836], [-4.358, 10.896, -3.836], [0.0, 2.179, -3.836], [0.0, 6.537, -3.836], [-4.358, 4.358, -2.304], [-4.358, 8.716, -2.304], [0.0, 0.0, -2.304], [0.0, 4.358, -2.304], [0.0, 8.716, -2.304], [-6.537, 4.358, -0.772], [2.179, 4.358, -0.772], [2.179, 8.716, -0.772], [-2.179, 4.358, -0.772], [-2.179, 8.716, -0.772], [-2.179, 10.896, 0.772], [-6.537, 6.537, 0.772], [2.179, 6.537, 0.772], [-2.179, 2.179, 0.772], [-2.179, 6.537, 0.772], [-4.358, 2.179, 2.316], [-4.358, 6.537, 2.316], [-4.358, 10.896, 2.316], [0.0, 2.179, 2.316], [0.0, 6.537, 2.316], [-4.358, 4.358, 3.848], [-4.358, 8.716, 3.848], [0.0, 0.0, 3.848], [0.0, 4.358, 3.848], [0.0, 8.716, 3.848], [-6.537, 4.358, 5.38], [2.179, 4.358, 5.38], [2.179, 8.716, 5.38], [-2.179, 4.358, 5.38], [-2.179, 8.716, 5.38], [-2.168, 10.895, 6.91], [-6.524, 6.534, 6.933], [2.166, 6.533, 6.912], [-2.19, 2.175, 6.92], [-2.201, 6.547, 6.92], [-0.017, 6.594, 8.439], [-4.354, 10.858, 8.432], [-0.006, 2.146, 8.45], [-4.366, 2.184, 8.48], [-4.353, 6.537, 8.519], [-0.13, 4.381, 9.886], [-4.337, 13.013, 9.977], [-4.301, 8.739, 10.047], [0.087, 8.746, 10.051], [-4.372, 4.341, 10.049], [2.083, 4.488, 11.393], [-2.118, 8.639, 11.617], [2.249, 8.678, 11.624], [-6.562, 4.307, 11.57], [-2.149, 4.232, 11.613], [-7.095, 6.596, 12.904], [1.33, 6.5, 13.155], [-1.081, 2.228, 13.143], [-1.979, 10.843, 13.2], [-1.75, 6.372, 13.27], [0.867, 9.294, 13.978], [-5.77, 8.658, 14.122], [-4.216, 3.244, 14.122], [-0.131, 4.506, 14.119], [-4.811, 6.001, 14.157], [-3.273, 8.15, 14.326], [-3.781, 10.654, 14.935], [3.482, 8.81, 15.183], [-0.222, 7.289, 15.229], [-6.491, 4.09, 15.598], [0.775, 2.345, 15.371], [-2.874, 5.122, 15.936], [2.257, 6.512, 16.118], [-1.981, 8.74, 16.422], [-3.875, 1.652, 16.488], [-6.074, 8.15, 16.842], [-0.135, 4.932, 16.632], [2.648, 9.151, 17.879], [-3.806, 6.871, 17.881], [-1.656, 11.387, 17.966], [-4.17, 9.99, 17.817], [0.162, 7.541, 17.869], [-6.521, 5.576, 17.895], [-2.023, 3.277, 17.866], [0.079, 2.286, 19.407], [-4.25, 4.449, 19.366], [2.311, 6.537, 19.322], [-2.064, 8.729, 19.405], [0.469, 10.224, 19.58], [-3.9, 12.433, 19.376], [-1.599, 5.76, 19.322], [-6.083, 8.034, 19.618], [-2.041, 3.314, 21.004], [-6.368, 5.471, 20.986], [0.172, 7.628, 20.914], [-4.204, 9.819, 20.959], [2.695, 9.088, 21.013], [-1.741, 11.304, 21.038], [0.454, 4.783, 21.029], [-3.769, 6.908, 21.016], [0.53, 10.17, 22.577], [-3.853, 12.38, 22.574], [-1.658, 5.839, 22.632], [-5.966, 8.004, 22.606], [0.179, 2.194, 22.545], [-4.192, 4.413, 22.546], [2.349, 6.532, 22.544], [-1.994, 8.711, 22.544], [-2.067, 3.292, 24.062], [-6.375, 5.483, 24.111], [0.139, 7.619, 24.109], [-4.15, 9.845, 24.107], [2.643, 9.077, 24.162], [-1.664, 11.319, 24.105], [0.529, 4.724, 24.137], [-3.945, 7.006, 24.316], [0.119, 2.122, 25.588], [-4.32, 4.519, 25.751], [2.422, 6.534, 25.657], [-2.116, 8.724, 25.769], [0.492, 10.176, 25.685], [-3.936, 12.387, 25.749], [-1.716, 5.878, 25.746], [-6.243, 8.009, 25.967]]}, "structure_relaxed_in_r2scan": {"lattice_angstrom": [[4.358, 8.716, 0.0], [-8.716, 4.358, 0.0], [2.779, -4.984, 43.722]], "species": ["Au", "Au", "Au", "Au", "Au", "In", "Au", "Au", "Al", "Au", "Au", "In", "Au", "Al", "Au", "In", "Au", "In", "Au", "Au", "Al", "Au", "Au", "Al", "In", "Au", "Au", "Au", "Au", "Al", "Sb", "Sb", "Sb", "Sb", "Sb", "Ga", "Ga", "Ga", "Ga", "Ga", "Sb", "Sb", "Sb", "Sb", "Sb", "Al", "Al", "Al", "Al", "Al", "Sb", "Sb", "Sb", "Sb", "Sb", "Ga", "Ga", "Ga", "Ga", "Ga", "Sb", "Sb", "Sb", "Sb", "Sb", "Al", "Al", "Al", "Al", "Al", "Sb", "Sb", "Sb", "Sb", "Sb", "Ga", "Ga", "Ga", "Ga", "Ga", "Sb", "Sb", "Sb", "Sb", "Sb", "Al", "Al", "Al", "Al", "Al", "Sb", "Sb", "Sb", "Sb", "Sb", "Ga", "Ga", "Ga", "Ga", "Ga", "Sb", "Sb", "Sb", "Sb", "Sb", "Al", "Au", "Au", "Al", "Au", "Au", "Au", "Au", "Al", "Au", "Al", "Au", "In", "Al", "In", "Au", "In", "Au", "Au", "In", "In", "Au", "Au", "Au", "Au", "Au", "Au", "Au", "Au", "In", "In", "In", "In", "Au", "Au", "Au", "Au", "Au", "Au", "Au", "Au", "Au", "Au", "Au", "Au", "In", "In", "In", "In", "Au", "Au", "Au", "Au", "Au", "Au", "Au", "Au", "Au", "Au", "Au", "Au", "In", "In", "In", "In", "Au", "Au", "Au", "Au"], "cartesian_positions_angstrom": [[-4.759, 8.329, -16.756], [-6.811, 3.876, -16.668], [-0.124, 3.207, -16.623], [1.809, 7.485, -16.311], [-2.684, 1.597, -16.278], [-2.354, 9.802, -16.299], [-0.83, 6.073, -16.11], [-3.918, 5.784, -15.835], [-2.18, 3.922, -15.16], [1.82, 4.857, -15.133], [3.964, 8.868, -15.069], [-6.73, 6.258, -15.132], [-4.657, 3.144, -14.914], [-2.23, 6.938, -14.117], [-2.252, 9.441, -13.618], [0.68, 9.595, -13.606], [-0.392, 2.687, -13.685], [-4.827, 10.696, -13.934], [-4.749, 7.733, -13.697], [0.379, 6.889, -13.725], [-4.508, 5.141, -13.132], [-6.712, 3.586, -13.054], [-2.049, 4.762, -12.681], [-0.258, 0.282, -12.456], [1.412, 4.429, -12.324], [-6.538, 6.072, -11.69], [-2.297, 7.542, -11.515], [2.292, 7.132, -11.678], [-2.103, 1.793, -11.55], [-2.215, 10.371, -11.284], [-0.058, 6.639, -10.163], [-4.389, 6.581, -10.046], [-4.282, 2.163, -10.013], [-4.456, 10.889, -9.907], [0.089, 2.115, -9.947], [-0.043, 4.455, -8.567], [-4.308, 4.385, -8.524], [0.018, 8.728, -8.454], [-4.5, 8.681, -8.409], [-8.668, 4.336, -8.37], [-6.462, 4.35, -6.918], [2.07, 4.364, -6.901], [2.184, 8.712, -6.906], [-2.171, 4.356, -6.948], [-2.217, 8.716, -6.955], [-2.179, 10.896, -5.38], [-6.537, 6.537, -5.38], [2.179, 6.537, -5.38], [-2.179, 2.179, -5.38], [-2.179, 6.537, -5.38], [-4.358, 2.179, -3.836], [-4.358, 6.537, -3.836], [-4.358, 10.896, -3.836], [0.0, 2.179, -3.836], [0.0, 6.537, -3.836], [-4.358, 4.358, -2.304], [-4.358, 8.716, -2.304], [0.0, 0.0, -2.304], [0.0, 4.358, -2.304], [0.0, 8.716, -2.304], [-6.537, 4.358, -0.772], [2.179, 4.358, -0.772], [2.179, 8.716, -0.772], [-2.179, 4.358, -0.772], [-2.179, 8.716, -0.772], [-2.179, 10.896, 0.772], [-6.537, 6.537, 0.772], [2.179, 6.537, 0.772], [-2.179, 2.179, 0.772], [-2.179, 6.537, 0.772], [-4.358, 2.179, 2.316], [-4.358, 6.537, 2.316], [-4.358, 10.896, 2.316], [0.0, 2.179, 2.316], [0.0, 6.537, 2.316], [-4.358, 4.358, 3.848], [-4.358, 8.716, 3.848], [0.0, 0.0, 3.848], [0.0, 4.358, 3.848], [0.0, 8.716, 3.848], [-6.537, 4.358, 5.38], [2.179, 4.358, 5.38], [2.179, 8.716, 5.38], [-2.179, 4.358, 5.38], [-2.179, 8.716, 5.38], [-2.162, 10.895, 6.918], [-6.517, 6.534, 6.943], [2.164, 6.532, 6.917], [-2.194, 2.179, 6.926], [-2.196, 6.548, 6.931], [-0.012, 6.611, 8.459], [-4.354, 10.852, 8.431], [-0.009, 2.162, 8.452], [-4.364, 2.198, 8.498], [-4.345, 6.539, 8.541], [-0.112, 4.394, 9.896], [-4.345, 13.02, 9.944], [-4.283, 8.746, 10.066], [0.098, 8.764, 10.072], [-4.379, 4.347, 10.084], [2.092, 4.446, 11.407], [-2.108, 8.675, 11.638], [2.266, 8.643, 11.608], [-6.602, 4.312, 11.552], [-2.13, 4.267, 11.605], [-7.057, 6.591, 12.926], [1.34, 6.473, 13.144], [-1.092, 2.233, 13.115], [-1.99, 10.89, 13.205], [-1.794, 6.395, 13.279], [0.915, 9.261, 13.988], [-5.712, 8.674, 14.128], [-4.23, 3.208, 14.184], [-0.152, 4.514, 14.046], [-4.794, 5.997, 14.171], [-3.235, 8.171, 14.389], [-3.81, 10.693, 14.909], [3.472, 8.822, 15.178], [-0.264, 7.324, 15.207], [-6.502, 4.097, 15.626], [0.775, 2.346, 15.35], [-2.843, 5.104, 15.932], [2.268, 6.513, 16.126], [-1.993, 8.785, 16.484], [-3.874, 1.602, 16.518], [-6.055, 8.136, 16.823], [-0.107, 4.918, 16.566], [2.648, 9.108, 17.902], [-3.799, 6.846, 17.858], [-1.65, 11.392, 17.992], [-4.193, 10.025, 17.836], [0.16, 7.49, 17.849], [-6.52, 5.581, 17.924], [-1.983, 3.227, 17.822], [0.076, 2.284, 19.436], [-4.25, 4.434, 19.412], [2.29, 6.516, 19.378], [-2.062, 8.723, 19.42], [0.468, 10.227, 19.579], [-3.915, 12.436, 19.388], [-1.618, 5.718, 19.273], [-6.036, 8.009, 19.628], [-2.052, 3.297, 20.994], [-6.395, 5.481, 20.983], [0.138, 7.621, 20.884], [-4.191, 9.803, 20.937], [2.682, 9.07, 21.033], [-1.745, 11.324, 21.028], [0.44, 4.775, 20.964], [-3.741, 6.875, 20.988], [0.523, 10.149, 22.556], [-3.862, 12.393, 22.543], [-1.665, 5.834, 22.669], [-5.965, 8.002, 22.6], [0.179, 2.219, 22.555], [-4.192, 4.426, 22.53], [2.354, 6.513, 22.528], [-2.015, 8.712, 22.526], [-2.06, 3.288, 24.032], [-6.387, 5.493, 24.117], [0.139, 7.62, 24.069], [-4.152, 9.871, 24.087], [2.651, 9.076, 24.18], [-1.646, 11.342, 24.074], [0.536, 4.745, 24.094], [-3.949, 7.016, 24.295], [0.094, 2.16, 25.564], [-4.301, 4.491, 25.672], [2.431, 6.546, 25.618], [-2.118, 8.737, 25.699], [0.49, 10.175, 25.633], [-3.904, 12.407, 25.725], [-1.72, 5.912, 25.765], [-6.25, 7.994, 25.936]]}}, {"contact_face": "(001)", "contact_strains_percent": [2.2, -2.3], "area_angstrom2": 114.0, "formula": "Al30Au61Ga24In20Sb47", "electron_barrier_eV": 0.6, "hole_barrier_eV": 0.24, "interface_energy_J_per_m2": 0.28, "rough_electron_barriers_at_the_semiconductors_upper_and_lower_faces_from_the_field_in_its_middle_eV": [0.55, 0.66], "k_mesh": [4, 2, 1], "largest_force_eV_per_angstrom": 0.053, "relaxation_settled": true, "thickest_mixed_layer_angstrom": 5.5, "contact_atoms": 81, "contact_atoms_over_3.6_angstrom_from_the_semiconductors": 37, "structure_from_the_learned_potential": {"lattice_angstrom": [[4.358, 4.358, 0.0], [-13.075, 13.075, 0.0], [5.143, -7.876, 39.387]], "species": ["Au", "Au", "Au", "Au", "Au", "Al", "Au", "Au", "Al", "Au", "Au", "Au", "Au", "In", "Au", "Al", "In", "Au", "In", "Au", "Au", "Au", "Au", "Al", "Al", "Au", "Al", "In", "Au", "Sb", "Sb", "Sb", "Au", "Sb", "Sb", "Ga", "Ga", "Ga", "Ga", "Ga", "Ga", "Sb", "Sb", "Sb", "Sb", "Sb", "Sb", "Al", "Al", "Al", "Al", "Al", "Al", "Sb", "Sb", "Sb", "Sb", "Sb", "Sb", "Ga", "Ga", "Ga", "Ga", "Ga", "Ga", "Sb", "Sb", "Sb", "Sb", "Sb", "Sb", "Al", "Al", "Al", "Al", "Al", "Al", "Sb", "Sb", "Sb", "Sb", "Sb", "Sb", "Ga", "Ga", "Ga", "Ga", "Ga", "Ga", "Sb", "Sb", "Sb", "Sb", "Sb", "Sb", "Al", "Al", "Al", "Al", "Al", "Al", "Sb", "Sb", "Sb", "Sb", "Sb", "Sb", "Ga", "Ga", "Ga", "Ga", "Ga", "Ga", "Sb", "Sb", "Sb", "Sb", "Sb", "Sb", "Al", "Al", "Al", "Al", "Al", "Al", "Au", "Au", "Au", "Au", "Au", "Au", "Au", "Au", "Au", "Au", "Au", "In", "In", "Au", "In", "Au", "In", "In", "In", "Au", "Au", "In", "Au", "Au", "In", "Au", "Au", "Au", "Au", "Au", "Au", "Au", "Au", "Au", "Au", "Au", "Au", "Au", "Au", "Au", "Au", "In", "In", "In", "In", "Au", "Au", "Au", "Au", "Au", "Au", "Au", "Au", "In", "In", "In", "In"], "cartesian_positions_angstrom": [[-9.281, 13.975, -15.86], [-2.791, 7.74, -15.792], [-1.732, 2.038, -15.738], [-8.229, 8.856, -15.847], [-5.102, 11.052, -14.575], [-0.949, 9.515, -15.591], [0.359, 4.185, -15.253], [-6.556, 6.956, -14.168], [-8.392, 15.548, -14.059], [-10.268, 12.031, -13.953], [-11.03, 14.726, -13.687], [2.659, 4.5, -13.642], [-6.251, 13.593, -13.89], [0.32, 6.812, -13.562], [-3.888, 6.101, -13.669], [-0.354, 2.362, -13.43], [-7.684, 11.01, -13.68], [-1.62, 4.62, -13.232], [-4.714, 8.865, -12.945], [-1.92, 8.581, -13.028], [-8.619, 13.615, -12.218], [-8.254, 8.43, -12.501], [-12.432, 12.86, -12.038], [-6.506, 15.084, -11.764], [-2.19, 10.734, -11.634], [-2.125, 2.278, -11.568], [-2.18, 6.512, -11.571], [2.338, 3.038, -11.277], [-6.505, 10.122, -11.241], [0.03, 6.48, -9.998], [-8.799, 10.929, -10.027], [-4.383, 6.526, -10.015], [-8.422, 15.307, -10.009], [-0.025, 2.215, -9.869], [-4.325, 10.919, -9.961], [-8.701, 13.275, -8.576], [-0.028, 8.68, -8.506], [-8.638, 17.297, -8.49], [-4.349, 8.7, -8.446], [-8.77, 8.769, -8.423], [-0.018, 4.402, -8.353], [-6.586, 13.072, -6.918], [-10.835, 13.08, -6.937], [-2.171, 8.708, -6.911], [-6.549, 8.718, -6.928], [2.228, 4.356, -6.921], [-2.232, 4.363, -6.904], [-6.537, 10.896, -5.38], [-6.537, 15.254, -5.38], [-2.179, 6.537, -5.38], [-2.179, 10.896, -5.38], [2.179, 2.179, -5.38], [2.179, 6.537, -5.38], [-4.358, 10.896, -3.836], [-8.716, 10.896, -3.836], [0.0, 6.537, -3.836], [-4.358, 6.537, -3.836], [-8.716, 15.254, -3.836], [0.0, 2.179, -3.836], [-4.358, 13.075, -2.304], [-8.716, 13.075, -2.304], [0.0, 8.716, -2.304], [-4.358, 8.716, -2.304], [0.0, 0.0, -2.304], [0.0, 4.358, -2.304], [-6.537, 13.075, -0.772], [-10.896, 13.075, -0.772], [-2.179, 8.716, -0.772], [-6.537, 8.716, -0.772], [2.179, 4.358, -0.772], [-2.179, 4.358, -0.772], [-6.537, 10.896, 0.772], [-6.537, 15.254, 0.772], [-2.179, 6.537, 0.772], [-2.179, 10.896, 0.772], [2.179, 2.179, 0.772], [2.179, 6.537, 0.772], [-4.358, 10.896, 2.316], [-8.716, 10.896, 2.316], [0.0, 6.537, 2.316], [-4.358, 6.537, 2.316], [-8.716, 15.254, 2.316], [0.0, 2.179, 2.316], [-4.358, 13.075, 3.848], [-8.716, 13.075, 3.848], [0.0, 8.716, 3.848], [-4.358, 8.716, 3.848], [0.0, 0.0, 3.848], [0.0, 4.358, 3.848], [-6.537, 13.075, 5.38], [-10.896, 13.075, 5.38], [-2.179, 8.716, 5.38], [-6.537, 8.716, 5.38], [2.179, 4.358, 5.38], [-2.179, 4.358, 5.38], [-6.555, 10.898, 6.912], [-6.539, 15.257, 6.928], [-2.21, 6.539, 6.914], [-2.174, 10.896, 6.924], [2.18, 2.177, 6.926], [2.189, 6.532, 6.92], [-4.374, 10.921, 8.437], [-0.016, 6.492, 8.425], [-8.715, 10.9, 8.478], [0.005, 2.154, 8.476], [-4.366, 6.534, 8.493], [-8.717, 15.25, 8.48], [-4.398, 8.765, 9.983], [-4.401, 13.073, 10.01], [-4.296, 4.291, 9.959], [0.005, 4.34, 10.002], [-8.7, 13.075, 10.023], [-13.07, 13.058, 10.041], [-2.162, 8.736, 11.459], [-6.572, 8.746, 11.567], [-6.536, 13.074, 11.613], [2.155, 4.416, 11.571], [-2.172, 4.252, 11.557], [-10.867, 13.051, 11.565], [1.908, 2.205, 13.03], [-6.407, 6.502, 13.133], [-2.197, 6.474, 13.027], [-6.534, 10.905, 13.222], [-10.67, 10.903, 13.182], [2.131, 6.518, 13.33], [-4.243, 7.978, 13.417], [-4.257, 10.695, 14.388], [-0.198, 6.516, 14.512], [0.024, 1.314, 14.321], [-8.66, 11.161, 14.615], [-0.978, 9.171, 14.909], [-11.675, 11.957, 15.284], [2.951, 3.297, 15.042], [-2.527, 4.672, 14.963], [-6.88, 13.481, 15.084], [-6.036, 7.483, 15.538], [0.172, 3.908, 15.676], [-9.616, 13.75, 15.723], [-4.272, 12.916, 16.058], [-3.078, 7.501, 15.919], [2.173, 6.181, 15.944], [-6.414, 10.516, 16.188], [3.973, 4.58, 17.498], [0.561, 7.969, 17.447], [-4.775, 8.964, 17.749], [-8.136, 12.186, 17.714], [-5.953, 14.413, 17.704], [1.681, 2.335, 17.595], [-1.536, 5.726, 17.536], [-2.775, 11.112, 17.94], [-2.045, 8.464, 18.423], [-5.453, 11.662, 18.735], [-8.644, 14.946, 18.299], [1.14, 5.138, 18.405], [-4.304, 6.244, 18.429], [-7.638, 9.524, 18.728], [-10.867, 12.682, 18.41], [-1.002, 2.951, 18.361], [-3.88, 9.98, 20.494], [-7.074, 13.372, 20.326], [2.888, 3.559, 20.06], [-0.453, 6.772, 20.148], [-5.87, 7.852, 20.359], [-9.401, 11.129, 20.493], [0.598, 1.196, 20.254], [-2.624, 4.627, 20.096], [-3.105, 7.278, 21.125], [-6.573, 10.53, 21.301], [-9.798, 13.83, 20.838], [0.147, 4.023, 20.907], [-1.071, 9.457, 21.016], [-4.281, 12.817, 21.24], [-7.923, 15.907, 21.692], [2.315, 6.321, 20.996], [-4.165, 8.938, 23.217], [-7.994, 12.354, 23.04], [1.983, 2.639, 22.648], [-1.537, 5.274, 22.769], [-2.464, 11.197, 22.904], [-5.829, 14.469, 23.158], [4.023, 5.28, 23.065], [0.406, 7.791, 22.727]]}, "structure_relaxed_in_r2scan": {"lattice_angstrom": [[4.358, 4.358, 0.0], [-13.075, 13.075, 0.0], [5.102, -7.884, 39.352]], "species": ["Au", "Au", "Au", "Au", "Au", "Al", "Au", "Au", "Al", "Au", "Au", "Au", "Au", "In", "Au", "Al", "In", "Au", "In", "Au", "Au", "Au", "Au", "Al", "Al", "Au", "Al", "In", "Au", "Sb", "Sb", "Sb", "Au", "Sb", "Sb", "Ga", "Ga", "Ga", "Ga", "Ga", "Ga", "Sb", "Sb", "Sb", "Sb", "Sb", "Sb", "Al", "Al", "Al", "Al", "Al", "Al", "Sb", "Sb", "Sb", "Sb", "Sb", "Sb", "Ga", "Ga", "Ga", "Ga", "Ga", "Ga", "Sb", "Sb", "Sb", "Sb", "Sb", "Sb", "Al", "Al", "Al", "Al", "Al", "Al", "Sb", "Sb", "Sb", "Sb", "Sb", "Sb", "Ga", "Ga", "Ga", "Ga", "Ga", "Ga", "Sb", "Sb", "Sb", "Sb", "Sb", "Sb", "Al", "Al", "Al", "Al", "Al", "Al", "Sb", "Sb", "Sb", "Sb", "Sb", "Sb", "Ga", "Ga", "Ga", "Ga", "Ga", "Ga", "Sb", "Sb", "Sb", "Sb", "Sb", "Sb", "Al", "Al", "Al", "Al", "Al", "Al", "Au", "Au", "Au", "Au", "Au", "Au", "Au", "Au", "Au", "Au", "Au", "In", "In", "Au", "In", "Au", "In", "In", "In", "Au", "Au", "In", "Au", "Au", "In", "Au", "Au", "Au", "Au", "Au", "Au", "Au", "Au", "Au", "Au", "Au", "Au", "Au", "Au", "Au", "Au", "In", "In", "In", "In", "Au", "Au", "Au", "Au", "Au", "Au", "Au", "Au", "In", "In", "In", "In"], "cartesian_positions_angstrom": [[-9.245, 14.048, -15.771], [-2.705, 7.74, -15.909], [-1.592, 2.105, -15.714], [-8.195, 8.846, -15.896], [-5.094, 11.082, -14.572], [-0.894, 9.493, -15.599], [0.293, 4.302, -15.202], [-6.508, 6.929, -14.181], [-8.37, 15.717, -14.032], [-10.256, 12.07, -13.995], [-10.941, 14.828, -13.505], [2.689, 4.513, -13.713], [-6.048, 13.661, -13.881], [0.261, 6.814, -13.468], [-3.809, 6.202, -13.769], [-0.293, 2.346, -13.326], [-7.645, 11.102, -13.552], [-1.715, 4.505, -13.134], [-4.742, 8.895, -12.929], [-1.953, 8.641, -12.957], [-8.554, 13.639, -12.309], [-8.168, 8.356, -12.44], [-12.327, 12.948, -11.975], [-6.522, 15.124, -11.771], [-2.181, 10.78, -11.59], [-2.129, 2.107, -11.504], [-2.192, 6.52, -11.6], [2.297, 3.515, -11.159], [-6.511, 10.116, -11.155], [-0.015, 6.476, -9.971], [-8.838, 10.866, -10.005], [-4.363, 6.52, -9.998], [-8.515, 15.31, -10.073], [0.055, 2.225, -9.894], [-4.312, 10.867, -9.909], [-8.724, 13.276, -8.633], [-0.015, 8.684, -8.487], [-8.672, 17.28, -8.506], [-4.352, 8.666, -8.408], [-8.802, 8.722, -8.404], [-0.042, 4.392, -8.338], [-6.629, 13.065, -6.926], [-10.85, 13.067, -6.962], [-2.166, 8.704, -6.911], [-6.566, 8.714, -6.929], [2.208, 4.36, -6.924], [-2.241, 4.358, -6.894], [-6.537, 10.896, -5.38], [-6.537, 15.254, -5.38], [-2.179, 6.537, -5.38], [-2.179, 10.896, -5.38], [2.179, 2.179, -5.38], [2.179, 6.537, -5.38], [-4.358, 10.896, -3.836], [-8.716, 10.896, -3.836], [0.0, 6.537, -3.836], [-4.358, 6.537, -3.836], [-8.716, 15.254, -3.836], [0.0, 2.179, -3.836], [-4.358, 13.075, -2.304], [-8.716, 13.075, -2.304], [0.0, 8.716, -2.304], [-4.358, 8.716, -2.304], [0.0, 0.0, -2.304], [0.0, 4.358, -2.304], [-6.537, 13.075, -0.772], [-10.896, 13.075, -0.772], [-2.179, 8.716, -0.772], [-6.537, 8.716, -0.772], [2.179, 4.358, -0.772], [-2.179, 4.358, -0.772], [-6.537, 10.896, 0.772], [-6.537, 15.254, 0.772], [-2.179, 6.537, 0.772], [-2.179, 10.896, 0.772], [2.179, 2.179, 0.772], [2.179, 6.537, 0.772], [-4.358, 10.896, 2.316], [-8.716, 10.896, 2.316], [0.0, 6.537, 2.316], [-4.358, 6.537, 2.316], [-8.716, 15.254, 2.316], [0.0, 2.179, 2.316], [-4.358, 13.075, 3.848], [-8.716, 13.075, 3.848], [0.0, 8.716, 3.848], [-4.358, 8.716, 3.848], [0.0, 0.0, 3.848], [0.0, 4.358, 3.848], [-6.537, 13.075, 5.38], [-10.896, 13.075, 5.38], [-2.179, 8.716, 5.38], [-6.537, 8.716, 5.38], [2.179, 4.358, 5.38], [-2.179, 4.358, 5.38], [-6.545, 10.896, 6.908], [-6.526, 15.254, 6.929], [-2.206, 6.535, 6.915], [-2.164, 10.894, 6.92], [2.181, 2.177, 6.933], [2.191, 6.53, 6.923], [-4.361, 10.896, 8.428], [-0.019, 6.478, 8.426], [-8.698, 10.897, 8.475], [0.002, 2.142, 8.486], [-4.364, 6.526, 8.499], [-8.704, 15.252, 8.473], [-4.383, 8.752, 9.991], [-4.381, 13.049, 9.97], [-4.311, 4.275, 9.943], [-0.017, 4.329, 10.001], [-8.698, 13.081, 10.005], [-13.057, 13.043, 10.045], [-2.16, 8.73, 11.497], [-6.561, 8.688, 11.559], [-6.51, 13.053, 11.559], [2.155, 4.353, 11.542], [-2.21, 4.247, 11.542], [-10.848, 13.034, 11.563], [1.925, 2.172, 13.069], [-6.397, 6.472, 13.184], [-2.27, 6.44, 13.053], [-6.569, 10.877, 13.145], [-10.59, 10.845, 13.144], [2.123, 6.469, 13.232], [-4.261, 8.014, 13.471], [-4.314, 10.796, 14.311], [-0.167, 6.491, 14.391], [-0.027, 1.31, 14.281], [-8.621, 11.247, 14.584], [-0.867, 9.188, 14.926], [-11.675, 11.97, 15.138], [2.989, 3.261, 15.084], [-2.433, 4.829, 15.151], [-6.896, 13.527, 15.162], [-6.061, 7.478, 15.563], [0.25, 3.885, 15.59], [-9.665, 13.725, 15.825], [-4.263, 12.97, 16.079], [-2.99, 7.646, 15.926], [2.146, 6.281, 15.901], [-6.412, 10.522, 16.158], [3.965, 4.631, 17.42], [0.544, 8.008, 17.44], [-4.781, 8.95, 17.702], [-8.158, 12.207, 17.764], [-5.962, 14.406, 17.761], [1.642, 2.317, 17.652], [-1.555, 5.802, 17.695], [-2.799, 11.123, 17.956], [-2.044, 8.496, 18.494], [-5.469, 11.655, 18.718], [-8.65, 15.003, 18.28], [1.127, 5.171, 18.342], [-4.32, 6.272, 18.474], [-7.636, 9.55, 18.717], [-10.92, 12.665, 18.458], [-1.035, 2.967, 18.342], [-3.881, 9.959, 20.449], [-7.079, 13.336, 20.388], [2.851, 3.596, 20.011], [-0.442, 6.789, 20.213], [-5.893, 7.848, 20.382], [-9.407, 11.152, 20.48], [0.592, 1.181, 20.289], [-2.659, 4.641, 20.142], [-3.099, 7.286, 21.156], [-6.562, 10.53, 21.317], [-9.78, 13.873, 20.793], [0.128, 4.016, 20.881], [-1.082, 9.467, 21.095], [-4.269, 12.835, 21.188], [-7.961, 15.933, 21.614], [2.32, 6.324, 20.958], [-4.2, 8.972, 23.154], [-7.929, 12.304, 23.118], [1.964, 2.618, 22.624], [-1.535, 5.349, 22.776], [-2.459, 11.231, 22.952], [-5.912, 14.47, 23.084], [4.03, 5.264, 23.096], [0.534, 7.85, 22.771]]}}, {"contact_face": "(110)", "contact_strains_percent": [2.5, -6.2], "area_angstrom2": 114.0, "formula": "Al32Au59Ga24In18Sb48", "electron_barrier_eV": 0.56, "hole_barrier_eV": 0.28, "interface_energy_J_per_m2": 0.24, "k_mesh": [4, 2, 1], "largest_force_eV_per_angstrom": 0.049, "relaxation_settled": true, "thickest_mixed_layer_angstrom": 0.9, "contact_atoms": 77, "contact_atoms_over_3.6_angstrom_from_the_semiconductors": 47, "structure_from_the_learned_potential": {"lattice_angstrom": [[8.716, 0.0, 0.0], [0.0, 13.075, 0.0], [4.165, 6.293, 39.227]], "species": ["Au", "Au", "Au", "Au", "Au", "Au", "In", "In", "In", "In", "In", "In", "Au", "Au", "Au", "Au", "Au", "Au", "Au", "Au", "Au", "Au", "Au", "Au", "Al", "Al", "Al", "Al", "Al", "Al", "Al", "Sb", "Sb", "Sb", "Sb", "Sb", "Sb", "Ga", "Ga", "Ga", "Ga", "Ga", "Ga", "Sb", "Sb", "Sb", "Sb", "Sb", "Sb", "Al", "Al", "Al", "Al", "Al", "Al", "Sb", "Sb", "Sb", "Sb", "Sb", "Sb", "Ga", "Ga", "Ga", "Ga", "Ga", "Ga", "Sb", "Sb", "Sb", "Sb", "Sb", "Sb", "Al", "Al", "Al", "Al", "Al", "Al", "Sb", "Sb", "Sb", "Sb", "Sb", "Sb", "Ga", "Ga", "Ga", "Ga", "Ga", "Ga", "Sb", "Sb", "Sb", "Sb", "Sb", "Sb", "Al", "Al", "Al", "Al", "Al", "Al", "Sb", "Sb", "Sb", "Sb", "Sb", "Sb", "Ga", "Ga", "Ga", "Ga", "Ga", "Ga", "Sb", "Sb", "Sb", "Sb", "Sb", "Sb", "Al", "Al", "Al", "Al", "Al", "Al", "Au", "Au", "Au", "Au", "Al", "Au", "Au", "Au", "Au", "Au", "Au", "Au", "In", "In", "In", "In", "In", "In", "Au", "Au", "Au", "Au", "Au", "Au", "Au", "Au", "Au", "Au", "Au", "Au", "Au", "Au", "Au", "Au", "Au", "Au", "In", "In", "In", "In", "In", "In", "Au", "Au", "Au", "Au", "Au", "Au", "Au", "Au", "Au", "Au", "Au", "Au"], "cartesian_positions_angstrom": [[8.241, 3.432, -16.232], [5.376, 7.741, -15.862], [3.202, 4.025, -15.997], [2.641, 12.085, -15.951], [0.353, 8.537, -15.857], [5.977, 12.809, -15.9], [8.645, 0.415, -15.251], [3.034, 9.249, -15.022], [5.64, 4.958, -14.953], [6.754, 10.157, -14.951], [0.977, 5.421, -14.759], [3.897, 1.395, -14.856], [6.509, 2.276, -14.331], [0.588, 10.916, -14.17], [7.692, 7.058, -13.925], [3.679, 6.723, -13.847], [1.3, 2.533, -14.156], [4.332, 11.186, -13.508], [2.271, 0.005, -12.986], [6.446, 12.952, -12.903], [1.317, 8.521, -12.812], [2.649, 4.435, -12.68], [5.655, 8.692, -12.785], [7.266, 4.468, -12.709], [0.002, 12.475, -12.152], [2.253, 10.672, -11.853], [6.576, 2.202, -11.726], [2.062, 2.158, -11.65], [6.706, 6.674, -11.575], [2.438, 6.671, -11.534], [6.262, 10.793, -11.533], [4.34, 2.203, -10.173], [0.167, 6.5, -10.037], [-0.05, 2.15, -10.002], [8.624, 10.82, -9.997], [4.548, 6.582, -9.945], [4.174, 10.868, -9.906], [4.266, 0.067, -8.526], [4.393, 4.321, -8.52], [0.026, 4.343, -8.458], [8.626, 13.029, -8.458], [4.417, 8.721, -8.395], [0.079, 8.608, -8.442], [6.445, 13.076, -6.935], [6.55, 4.351, -6.93], [6.608, 8.725, -6.905], [2.119, 0.008, -6.932], [2.221, 4.351, -6.937], [2.227, 8.715, -6.886], [6.537, 10.896, -5.38], [6.537, 2.179, -5.38], [6.537, 6.537, -5.38], [2.179, 10.896, -5.38], [2.179, 2.179, -5.38], [2.179, 6.537, -5.38], [0.0, 10.896, -3.836], [8.716, 2.179, -3.836], [8.716, 6.537, -3.836], [4.358, 10.896, -3.836], [4.358, 2.179, -3.836], [4.358, 6.537, -3.836], [0.0, 0.0, -2.304], [8.716, 4.358, -2.304], [8.716, 8.716, -2.304], [4.358, 0.0, -2.304], [4.358, 4.358, -2.304], [4.358, 8.716, -2.304], [6.537, 13.075, -0.772], [6.537, 4.358, -0.772], [6.537, 8.716, -0.772], [2.179, 0.0, -0.772], [2.179, 4.358, -0.772], [2.179, 8.716, -0.772], [6.537, 10.896, 0.772], [6.537, 2.179, 0.772], [6.537, 6.537, 0.772], [2.179, 10.896, 0.772], [2.179, 2.179, 0.772], [2.179, 6.537, 0.772], [0.0, 10.896, 2.316], [8.716, 2.179, 2.316], [8.716, 6.537, 2.316], [4.358, 10.896, 2.316], [4.358, 2.179, 2.316], [4.358, 6.537, 2.316], [0.0, 0.0, 3.848], [8.716, 4.358, 3.848], [8.716, 8.716, 3.848], [4.358, 0.0, 3.848], [4.358, 4.358, 3.848], [4.358, 8.716, 3.848], [6.537, 13.075, 5.38], [6.537, 4.358, 5.38], [6.537, 8.716, 5.38], [2.179, 0.0, 5.38], [2.179, 4.358, 5.38], [2.179, 8.716, 5.38], [6.526, 10.888, 6.928], [6.528, 2.178, 6.918], [6.534, 6.545, 6.936], [2.183, 10.892, 6.915], [2.167, 2.172, 6.899], [2.185, 6.548, 6.919], [0.005, 2.156, 8.439], [0.008, 10.896, 8.452], [4.329, 2.152, 8.442], [4.344, 10.842, 8.48], [0.017, 6.572, 8.472], [4.345, 6.573, 8.495], [0.03, 4.353, 9.934], [4.299, 13.036, 9.971], [4.31, 4.346, 9.948], [-0.024, 13.061, 9.999], [0.073, 8.755, 10.036], [4.35, 8.716, 10.123], [6.529, 4.313, 11.373], [6.49, -0.005, 11.496], [2.153, 13.026, 11.549], [6.613, 8.813, 11.583], [2.15, 4.337, 11.573], [2.176, 8.742, 11.71], [6.62, 6.45, 12.986], [6.439, 2.2, 13.077], [2.195, 2.102, 13.119], [2.008, 6.476, 13.21], [2.162, 10.997, 13.316], [6.678, 11.14, 13.376], [0.013, 3.324, 13.775], [4.403, 6.347, 14.226], [8.263, 0.592, 14.086], [6.27, 8.718, 14.434], [3.626, 8.769, 14.638], [8.563, 6.053, 14.504], [4.346, 2.286, 14.448], [6.25, 4.398, 14.801], [4.388, 11.173, 14.637], [0.11, 11.036, 14.773], [1.8, 1.935, 15.645], [2.168, 6.987, 15.761], [5.882, 0.363, 15.774], [3.435, 4.295, 16.25], [2.333, 12.2, 16.275], [8.645, 8.524, 16.105], [8.063, 3.286, 16.578], [5.507, 7.847, 16.921], [6.597, 10.847, 16.528], [3.004, 9.309, 17.11], [8.516, 0.431, 17.072], [5.819, 4.921, 17.577], [1.028, 5.243, 17.54], [3.854, 1.264, 17.477], [6.431, 1.911, 18.393], [0.504, 10.659, 17.851], [3.487, 6.468, 18.396], [7.692, 7.017, 18.314], [1.515, 2.575, 18.516], [4.418, 11.445, 18.211], [4.163, 3.438, 19.405], [7.083, 12.107, 19.113], [1.358, 8.147, 19.25], [7.925, 4.193, 19.504], [1.957, 12.896, 19.204], [4.951, 8.775, 19.501], [1.888, 5.0, 20.317], [4.696, 0.567, 20.255], [7.646, 9.43, 20.06], [5.66, 5.877, 20.294], [8.472, 1.307, 20.4], [2.637, 10.402, 20.285], [8.308, 6.585, 21.161], [2.468, 2.05, 21.29], [5.38, 11.037, 21.158], [6.273, 2.811, 21.38], [0.284, 11.768, 21.328], [3.195, 7.318, 21.315], [8.94, 3.669, 22.226], [3.015, 12.467, 22.397], [5.989, 8.024, 22.16], [0.954, 8.964, 22.159], [4.08, 4.483, 22.158], [6.729, 13.128, 22.533]]}, "structure_relaxed_in_r2scan": {"lattice_angstrom": [[8.716, 0.0, 0.0], [0.0, 13.075, 0.0], [4.162, 6.459, 39.233]], "species": ["Au", "Au", "Au", "Au", "Au", "Au", "In", "In", "In", "In", "In", "In", "Au", "Au", "Au", "Au", "Au", "Au", "Au", "Au", "Au", "Au", "Au", "Au", "Al", "Al", "Al", "Al", "Al", "Al", "Al", "Sb", "Sb", "Sb", "Sb", "Sb", "Sb", "Ga", "Ga", "Ga", "Ga", "Ga", "Ga", "Sb", "Sb", "Sb", "Sb", "Sb", "Sb", "Al", "Al", "Al", "Al", "Al", "Al", "Sb", "Sb", "Sb", "Sb", "Sb", "Sb", "Ga", "Ga", "Ga", "Ga", "Ga", "Ga", "Sb", "Sb", "Sb", "Sb", "Sb", "Sb", "Al", "Al", "Al", "Al", "Al", "Al", "Sb", "Sb", "Sb", "Sb", "Sb", "Sb", "Ga", "Ga", "Ga", "Ga", "Ga", "Ga", "Sb", "Sb", "Sb", "Sb", "Sb", "Sb", "Al", "Al", "Al", "Al", "Al", "Al", "Sb", "Sb", "Sb", "Sb", "Sb", "Sb", "Ga", "Ga", "Ga", "Ga", "Ga", "Ga", "Sb", "Sb", "Sb", "Sb", "Sb", "Sb", "Al", "Al", "Al", "Al", "Al", "Al", "Au", "Au", "Au", "Au", "Al", "Au", "Au", "Au", "Au", "Au", "Au", "Au", "In", "In", "In", "In", "In", "In", "Au", "Au", "Au", "Au", "Au", "Au", "Au", "Au", "Au", "Au", "Au", "Au", "Au", "Au", "Au", "Au", "Au", "Au", "In", "In", "In", "In", "In", "In", "Au", "Au", "Au", "Au", "Au", "Au", "Au", "Au", "Au", "Au", "Au", "Au"], "cartesian_positions_angstrom": [[8.261, 3.319, -16.21], [5.368, 7.692, -15.864], [3.188, 4.012, -16.073], [2.596, 12.015, -16.096], [0.422, 8.468, -15.822], [6.091, 12.734, -16.019], [8.633, 0.46, -15.217], [3.046, 9.215, -15.056], [5.606, 4.928, -15.092], [6.82, 10.111, -15.038], [0.957, 5.38, -14.86], [3.963, 1.104, -14.843], [6.434, 2.296, -14.318], [0.63, 10.944, -14.208], [7.762, 7.045, -13.883], [3.689, 6.705, -13.839], [1.516, 2.462, -14.253], [4.34, 11.2, -13.618], [2.294, -0.028, -12.852], [6.354, 12.995, -12.848], [1.375, 8.552, -12.831], [2.534, 4.477, -12.698], [5.688, 8.708, -12.876], [7.065, 4.524, -12.745], [-0.046, 12.464, -12.247], [2.199, 10.678, -11.778], [6.564, 2.24, -11.706], [2.083, 2.196, -11.66], [6.686, 6.712, -11.559], [2.415, 6.684, -11.516], [6.224, 10.786, -11.582], [4.344, 2.182, -10.148], [0.148, 6.548, -10.012], [-0.041, 2.204, -10.025], [8.603, 10.811, -10.027], [4.529, 6.586, -9.933], [4.174, 10.866, -9.901], [4.274, 0.061, -8.499], [4.398, 4.318, -8.518], [0.025, 4.367, -8.453], [8.633, 13.061, -8.497], [4.4, 8.716, -8.379], [0.057, 8.634, -8.411], [6.464, 13.076, -6.946], [6.549, 4.354, -6.935], [6.588, 8.727, -6.898], [2.112, 0.008, -6.945], [2.22, 4.354, -6.947], [2.214, 8.718, -6.886], [6.537, 10.896, -5.38], [6.537, 2.179, -5.38], [6.537, 6.537, -5.38], [2.179, 10.896, -5.38], [2.179, 2.179, -5.38], [2.179, 6.537, -5.38], [0.0, 10.896, -3.836], [8.716, 2.179, -3.836], [8.716, 6.537, -3.836], [4.358, 10.896, -3.836], [4.358, 2.179, -3.836], [4.358, 6.537, -3.836], [0.0, 0.0, -2.304], [8.716, 4.358, -2.304], [8.716, 8.716, -2.304], [4.358, 0.0, -2.304], [4.358, 4.358, -2.304], [4.358, 8.716, -2.304], [6.537, 13.075, -0.772], [6.537, 4.358, -0.772], [6.537, 8.716, -0.772], [2.179, 0.0, -0.772], [2.179, 4.358, -0.772], [2.179, 8.716, -0.772], [6.537, 10.896, 0.772], [6.537, 2.179, 0.772], [6.537, 6.537, 0.772], [2.179, 10.896, 0.772], [2.179, 2.179, 0.772], [2.179, 6.537, 0.772], [0.0, 10.896, 2.316], [8.716, 2.179, 2.316], [8.716, 6.537, 2.316], [4.358, 10.896, 2.316], [4.358, 2.179, 2.316], [4.358, 6.537, 2.316], [0.0, 0.0, 3.848], [8.716, 4.358, 3.848], [8.716, 8.716, 3.848], [4.358, 0.0, 3.848], [4.358, 4.358, 3.848], [4.358, 8.716, 3.848], [6.537, 13.075, 5.38], [6.537, 4.358, 5.38], [6.537, 8.716, 5.38], [2.179, 0.0, 5.38], [2.179, 4.358, 5.38], [2.179, 8.716, 5.38], [6.516, 10.886, 6.937], [6.522, 2.179, 6.928], [6.524, 6.546, 6.949], [2.173, 10.89, 6.924], [2.16, 2.17, 6.903], [2.183, 6.549, 6.927], [-0.001, 2.146, 8.452], [-0.006, 10.904, 8.466], [4.318, 2.151, 8.45], [4.331, 10.84, 8.497], [0.011, 6.555, 8.477], [4.334, 6.577, 8.517], [0.034, 4.34, 9.942], [4.3, 13.04, 9.976], [4.285, 4.339, 9.953], [-0.046, 13.062, 10.024], [0.068, 8.746, 10.016], [4.33, 8.722, 10.151], [6.517, 4.27, 11.359], [6.463, -0.017, 11.526], [2.146, 13.052, 11.537], [6.617, 8.766, 11.573], [2.136, 4.342, 11.591], [2.138, 8.754, 11.706], [6.608, 6.386, 12.985], [6.458, 2.177, 13.114], [2.17, 2.104, 13.153], [1.997, 6.504, 13.21], [2.149, 11.023, 13.29], [6.707, 11.07, 13.346], [-0.005, 3.352, 13.85], [4.384, 6.336, 14.213], [8.35, 0.651, 14.136], [6.224, 8.665, 14.398], [3.654, 8.788, 14.724], [8.551, 6.064, 14.504], [4.362, 2.199, 14.463], [6.231, 4.397, 14.871], [4.374, 11.204, 14.532], [0.112, 11.086, 14.742], [1.875, 1.948, 15.712], [2.16, 6.961, 15.761], [5.976, 0.347, 15.814], [3.506, 4.301, 16.238], [2.327, 12.158, 16.258], [8.674, 8.574, 16.033], [8.086, 3.303, 16.64], [5.581, 7.958, 16.996], [6.549, 10.778, 16.446], [2.903, 9.26, 17.142], [8.559, 0.47, 17.113], [5.82, 4.97, 17.629], [1.16, 5.156, 17.555], [3.898, 1.085, 17.532], [6.427, 1.894, 18.384], [0.452, 10.669, 17.845], [3.513, 6.553, 18.399], [7.82, 6.964, 18.185], [1.597, 2.523, 18.515], [4.393, 11.362, 18.169], [4.191, 3.399, 19.405], [7.03, 12.097, 19.038], [1.318, 8.197, 19.333], [7.958, 4.155, 19.48], [1.954, 12.859, 19.219], [4.923, 8.813, 19.54], [1.968, 4.987, 20.296], [4.719, 0.599, 20.319], [7.618, 9.423, 20.018], [5.679, 5.943, 20.278], [8.507, 1.334, 20.406], [2.642, 10.416, 20.365], [8.345, 6.53, 21.067], [2.496, 2.059, 21.328], [5.376, 11.075, 21.123], [6.286, 2.877, 21.373], [0.257, 11.753, 21.209], [3.209, 7.404, 21.313], [8.966, 3.738, 22.207], [3.024, 12.524, 22.403], [6.084, 8.066, 22.159], [0.835, 8.958, 22.202], [4.098, 4.583, 22.157], [6.77, 13.239, 22.459]]}}], "notes_on_the_results": {"notes": ["the chemical potentials given are in the middle of the range that the two crystals allow; the search could add or remove atoms at those, as if from a reservoir, and the interface energy includes what that gained; had the two crystals been their only source, with pure elements left over, the same cells would give about 0.6 J/m², or less if those elements reacted in turn", "in 3 of its 4 cells the two crystals have mixed, so the interface isn't abrupt: the barrier there is that of the mixed layer found, and not of the contact's own crystal and face, and the interface energy includes the heat of that reaction, as far as this thin cell and short search let it go"]}, "run_times": ["structure search with the learned potential PET-MAD, 4 runs (174 to 184 atoms): 677 to 819 s each on 16 vCPUs (AMD EPYC).", "r²SCAN relaxation in our DFT code, 4 runs (174 to 184 atoms): 212 to 743 s each on 60 vCPUs (AMD EPYC).", "r²SCAN single point in our DFT code (184 atoms): 380 s on 60 vCPUs (AMD EPYC).", "r²SCAN single point in our DFT code, 3 runs (174 to 182 atoms): 165 to 411 s each on 60 vCPUs (AMD EPYC)."]}